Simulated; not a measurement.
{"formula": "NiPt2Au", "space_group": "P4mm", "property": "Bader charges", "method": {"name": "r²SCAN, with Bader's analysis of the density", "program": "our DFT code", "known_error": "In our tests on over 100 crystals, our DFT code's and VASP's mean charges of an element differed by 0.01 e in the median, and by about 0.3 e at most, in perchlorates, where our DFT code's match a calculation with all the electrons."}, "notes": ["Sites are numbered by element in the order of the structure's list, and are given only where an element's atoms differ by 0.05 e or more.", "A Bader charge is not an oxidation state: in a salt it's usually smaller, and in an alloy it also counts how the atoms share the space.", "Our own script averages the atoms' charges, and gives any maximum of the density on a bond between two like atoms of a non-metal or metalloid to those atoms.", "Electrons between the atoms, as in an electride, count as an atom's unless the density has a maximum there.", "The values leave out spin–orbit coupling.", "The remaining notes are on the crystal's structure and ground state.", "r²SCAN can give a metal moments that are too large, or that the real one lacks, and can choose the wrong order."], "caution": "The crystal's structure or ground state is in some doubt; see the notes after the results.", "values": {"mean_charges_e": {"Ni": 0.45, "Pt": -0.15, "Au": -0.16}, "charges_of_unlike_sites_e": {"Pt1": -0.08, "Pt2": -0.21}, "mean_basin_volumes_Å3": {"Ni": 10.1, "Pt": 16.0, "Au": 16.7}}, "structure": {"cell": {"a": 2.782, "c": 7.604}, "sites": [["Ni", "1a", 0, 0, 0], ["Pt", "1a", 0, 0, 0.4815], ["Pt", "1b", 0.5, 0.5, 0.218], ["Au", "1b", 0.5, 0.5, 0.7598]], "relaxed_in": "r²SCAN", "starting_structure": "a calculated one from the Alexandria database"}, "ground_state": {"method": "r²SCAN", "program": "our DFT code", "energy_above_hull_meV_per_atom": 83, "magnetic_order": "ferromagnetic", "kind_of_order_is_decided_in_this_method": false}, "notes_on_the_results": {"notes": ["The remaining notes are on the crystal's structure and ground state.", "The magnetic order is undecided, since the lowest states are too close to rank with confidence."]}, "run_times": {"this_property": ["Our DFT code, r²SCAN single point with Bader charges (4 atoms, 3,456 k-points, spin-polarised): 2.7 min on 4 vCPUs (Intel Xeon)."]}}